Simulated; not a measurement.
{"formula": "Ca5Au2Ge2", "space_group": "Cmce", "property": "electric field gradients and quadrupole couplings", "method": {"name": "r²SCAN", "program": "dft", "known_error": "These runs use's own PAW data, which differ from the ground state's."}, "notes": ["The gradients are for atoms at rest. Vzz is the tensor's principal value of largest size. A coupling is the size of eQVzz/h, for the isotope's tabulated quadrupole moment Q (Stone, IAEA, INDC(NDS)-0833, 2021). A site's number counts its element's sites in the structure's order.", "Spin–orbit coupling is left out, which can move the gradients at and beside Au. In our tests it moved some heavy elements' by next to nothing, and Bi's in Bi₂Se₃ by over half."], "caution": "Some of these results are doubtful; see the notes after them.", "structure": {"cell": {"a": 15.595, "b": 7.751, "c": 7.795}, "sites": [["Ca", "4a", 0, 0, 0], ["Ca", "16g", 0.1364, 0.1756, 0.3284], ["Au", "8d", 0.2072, 0, 0], ["Ge", "8f", 0, 0.1176, 0.618]], "relaxed_in": "r²SCAN", "starting_structure": "a calculated one from the Alexandria database"}, "values": {"sites": {"Ca1": {"Vzz_1e21_V_per_m2": 3.07, "asymmetry": 0.08, "isotope": "43Ca", "quadrupole_coupling_size_MHz": 3.03, "highest_NQR_line_MHz": 0.649}, "Ca2": {"Vzz_1e21_V_per_m2": 0.57, "asymmetry": 0.95, "isotope": "43Ca", "quadrupole_coupling_size_MHz": 0.567, "highest_NQR_line_MHz": 0.11}, "Au": {"Vzz_1e21_V_per_m2": -6.57, "asymmetry": 0.82, "Vzz_axis": "at 26° to its shortest bond (to Ca)", "isotope": "197Au", "quadrupole_coupling_size_MHz": 86.9, "highest_NQR_line_MHz": 48.0}, "Ge": {"Vzz_1e21_V_per_m2": 9.36, "asymmetry": 0.7, "isotope": "73Ge", "quadrupole_coupling_size_MHz": 44.4, "highest_NQR_line_MHz": 7.09}}}, "ground_state": {"method": "r²SCAN", "program": "dft", "energy_above_hull_meV_per_atom": 57, "magnetic_order": "none"}, "notes_on_the_results": {"notes": ["By Löwdin's projections in the DFT code, Au's d orbitals hold 9.73 electrons, and dxy + dx²−y² − (dxz + dyz)/2 − dz² is −0.01, with z along the axis of Vzz. These counts move charge from anions to cations, so they compare only between sites with like neighbours, and to about 0.03 electron. A positive imbalance makes Vzz more positive, but uneven p orbitals, which aren't counted, often outweigh it.", "The gradient at Au is less sure than the known error says. Those of linear gold(I) were 11 to 38% too small, and those of square-planar gold(III) up to 1.9 mm/s off, most of all where the measured one is near zero.", "At Ca1, Ca2 and Ge, a coarser mesh of k-points may change the gradient by up to a quarter, or by 0.04 × 10²¹ V/m² where it is small.", "Where the asymmetry is near 1, Vzz's sign and axis say little."]}, "run_times": {"this_property": ["r²SCAN single point with electric field gradients (18 atoms, 384 k-points): 2.1 min on 4 vCPUs (Intel Xeon).", "r²SCAN single point with electric field gradients on a coarser k-mesh as a check (18 atoms, 200 k-points): 2.2 min on 4 vCPUs (Intel Xeon).", "r²SCAN single point (18 atoms, 200 k-points): 26 s on 16 vCPUs (Intel Xeon).", "Together these used 24 vCPU-minutes."]}}